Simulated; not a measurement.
{"formula": "TiSnSe4", "space_group": "C2/m", "property": "electric field gradients and quadrupole couplings", "method": {"name": "r²SCAN+rVV10", "program": "dft", "known_error": "In our tests on 74 crystals, 83 quadrupole couplings of various elements lay typically 10% from the measured ones, and within 25% four times in five, though small ones can be far off."}, "notes": ["The gradients are for atoms at rest. Vzz is the tensor's principal value of largest size. A coupling is the size of eQVzz/h, for the isotope's tabulated quadrupole moment Q (Stone, IAEA, INDC(NDS)-0833, 2021). A site's number counts its element's sites in the structure's order.", "Spin–orbit coupling is left out, which can move the gradients at and beside Sn. In our tests it moved some heavy elements' by next to nothing, and Bi's in Bi₂Se₃ by over half."], "caution": "Some of these results are doubtful; see the notes after them.", "structure": {"cell": {"a": 13.681, "b": 3.685, "c": 6.552, "beta": 117.75}, "sites": [["Ti", "2a", 0, 0, 0], ["Sn", "2d", 0, 0.5, 0.5], ["Se", "4i", 0.1273, 0, 0.443], ["Se", "4i", 0.3755, 0, 0.0309]], "relaxed_in": "r²SCAN+rVV10", "starting_structure": "a calculated one from the Alexandria database"}, "values": {"sites": {"Ti": {"Vzz_1e21_V_per_m2": -1.01, "asymmetry": 0.21, "Vzz_axis": "at 48° to its shortest bond (to Se)", "isotope": "49Ti", "quadrupole_coupling_size_MHz": 6.04, "highest_NQR_line_MHz": 1.29}, "Sn": {"Vzz_1e21_V_per_m2": 4.99, "asymmetry": 0.33}, "Se1": {"Vzz_1e21_V_per_m2": -16.4, "asymmetry": 0.04}, "Se2": {"Vzz_1e21_V_per_m2": 9.9, "asymmetry": 0.26}}}, "ground_state": {"method": "r²SCAN+rVV10", "program": "dft", "energy_above_hull_meV_per_atom": 66, "magnetic_order": "none"}, "notes_on_the_results": {"notes": ["At Sn, Se1 and Se2, a coarser mesh of k-points may change the gradient by up to a quarter, or by 0.04 × 10²¹ V/m² where it is small."]}, "run_times": {"this_property": ["r²SCAN+rVV10 single point with electric field gradients, 2 runs (6 atoms): 17 s (1,296 k-points) and 28 s (3,024 k-points) on 16 vCPUs (AMD EPYC)."]}}